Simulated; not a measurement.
{"series": "exchange with a surface group, as the reaction changes (crystal: 4H-SiC; face: (11-20); cover of the other sites: H; at a surface Si atom)", "what_changes": "the reaction", "about": "These values are gathered from the members' own records, and the series may have further members that aren't given here. A pair of members is compared in the methods that have both. The methods disagree on it if two put it in opposite orders, each by more than any stated margin, and it's otherwise too close to tell if one is within that margin. Signs are counted likewise. A percentage is null where the mean size is within the margin. Agreement between methods doesn't show that they're right.", "quantities": [{"quantity": "the barrier from the lowest earlier minimum on the surface to the saddle, in eV", "methods_and_checks": ["Plane-wave PAW DFT on slabs in VASP 6.6.1, with no zero-point terms. A learned potential proposed the structures, r²SCAN+rVV10 converged them, and any other method is a single point on those. This sort of step hasn't been checked against measurements. Where 17 of our saddles' energies from the gas were set against experiments, mostly for small molecules on silicon and metals, r²SCAN+rVV10 was off by 0.38 eV on average (70% of their mean size), and too low in 16. On the same structures the error was 0.30 eV (55%) in rev-vdW-DF2, 0.28 eV (51%) in RPBE. These checks, and any counts of repeated searches, are from calculations in our DFT code, another code. On our DFT code's structures for 81 cases, VASP's barriers and energies differed from that code's by a mean 0.016 eV in r²SCAN+rVV10 (1.4% of their mean size), by 0.009 eV or less in HSE06-D3(BJ) and RPBE (under 1%), and by 0.031 eV in rev-vdW-DF2 (3%). In the 38 quickest of 64 cases that were repeated whole, r²SCAN+rVV10's values differed by a median 0.013 eV (1%). But three of those searches ended with another path or site, and had values up to fourfold, or 1.5 eV, apart. RPBE has no dispersion term, so can put a state that dispersion binds, as it does a large adsorbed molecule, far too high. The methods' agreement is therefore also counted without it. A value “on a cluster” is a hybrid's on the slab, corrected to the named method on a cluster that is cut from it, and so isn't independent of that hybrid's."], "members": [{"member": "Al(CH₃)₃(g) + H* → Al(CH₃)₂* + CH₄(g)", "r²SCAN+rVV10": 1.63, "CCSD(T) on a cluster": 1.91, "HSE06-D3(BJ)": 1.66, "rev-vdW-DF2": 1.57, "RPBE": 1.74, "ωB97M-V on a cluster": 1.95}, {"member": "CH₄(g) + H* → CH₃* + H₂(g)", "r²SCAN+rVV10": 3.48, "CCSD(T) on a cluster": 3.72, "HSE06-D3(BJ)": 3.5, "rev-vdW-DF2": 3.42, "RPBE": 3.71, "ωB97M-V on a cluster": 3.66}, {"member": "NH₃(g) + H* → NH₂* + H₂(g)", "r²SCAN+rVV10": 2.28, "CCSD(T) on a cluster": 2.47, "HSE06-D3(BJ)": 2.28, "rev-vdW-DF2": 2.24, "RPBE": 2.58, "ωB97M-V on a cluster": 2.39}, {"member": "SiH₂Cl₂(g) + H* → SiH₂Cl* + HCl(g)", "note": "Its own record lists a doubt.", "r²SCAN+rVV10": 2.7, "CCSD(T) on a cluster": 2.9, "HSE06-D3(BJ)": 2.57, "rev-vdW-DF2": 2.51, "RPBE": 2.84, "ωB97M-V on a cluster": 2.84}, {"member": "SiH₄(g) + H* → SiH₃* + H₂(g)", "note": "Only a part of the step has a saddle."}], "agreement": {"margin": 0.03, "all methods but CCSD(T) on a cluster and RPBE and ωB97M-V on a cluster": {"on_each_member's_sign": {"agree": 4, "disagree": 0}, "on_each_pair's_order": {"agree": 6, "disagree": 0}}, "all methods": {"on_each_member's_sign": {"agree": 4, "disagree": 0}, "on_each_pair's_order": {"agree": 6, "disagree": 0}}, "HSE06-D3(BJ) against r²SCAN+rVV10": {"on_each_member's_sign": {"agree": 4, "disagree": 0}, "on_each_pair's_order": {"agree": 6, "disagree": 0}, "mean_difference": -0.02, "mean_absolute_difference_as_percent_of_the_mean_size": 1.8, "mean_absolute_difference_in_changes_between_members_as_percent_of_their_mean_size": 8.4}, "rev-vdW-DF2 against r²SCAN+rVV10": {"on_each_member's_sign": {"agree": 4, "disagree": 0}, "on_each_pair's_order": {"agree": 6, "disagree": 0}, "mean_difference": -0.0875, "mean_absolute_difference_as_percent_of_the_mean_size": 3.5, "mean_absolute_difference_in_changes_between_members_as_percent_of_their_mean_size": 7.5}, "CCSD(T) on a cluster against r²SCAN+rVV10": {"on_each_member's_sign": {"agree": 4, "disagree": 0}, "on_each_pair's_order": {"agree": 6, "disagree": 0}, "mean_difference": 0.228, "mean_absolute_difference_as_percent_of_the_mean_size": 9.0, "mean_absolute_difference_in_changes_between_members_as_percent_of_their_mean_size": 5.2}, "RPBE against r²SCAN+rVV10": {"on_each_member's_sign": {"agree": 4, "disagree": 0}, "on_each_pair's_order": {"agree": 6, "disagree": 0}, "mean_difference": 0.195, "mean_absolute_difference_as_percent_of_the_mean_size": 7.7, "mean_absolute_difference_in_changes_between_members_as_percent_of_their_mean_size": 11.1}, "ωB97M-V on a cluster against r²SCAN+rVV10": {"on_each_member's_sign": {"agree": 4, "disagree": 0}, "on_each_pair's_order": {"agree": 6, "disagree": 0}, "mean_difference": 0.188, "mean_absolute_difference_as_percent_of_the_mean_size": 7.4, "mean_absolute_difference_in_changes_between_members_as_percent_of_their_mean_size": 11.2}}}, {"quantity": "the largest rise on the whole way from the reactants to the products, any desorption included, in eV", "methods_and_checks": ["Plane-wave PAW DFT on slabs in VASP 6.6.1, with no zero-point terms. A learned potential proposed the structures, r²SCAN+rVV10 converged them, and any other method is a single point on those. This sort of step hasn't been checked against measurements. Where 17 of our saddles' energies from the gas were set against experiments, mostly for small molecules on silicon and metals, r²SCAN+rVV10 was off by 0.38 eV on average (70% of their mean size), and too low in 16. On the same structures the error was 0.30 eV (55%) in rev-vdW-DF2, 0.28 eV (51%) in RPBE. These checks, and any counts of repeated searches, are from calculations in our DFT code, another code. On our DFT code's structures for 81 cases, VASP's barriers and energies differed from that code's by a mean 0.016 eV in r²SCAN+rVV10 (1.4% of their mean size), by 0.009 eV or less in HSE06-D3(BJ) and RPBE (under 1%), and by 0.031 eV in rev-vdW-DF2 (3%). In the 38 quickest of 64 cases that were repeated whole, r²SCAN+rVV10's values differed by a median 0.013 eV (1%). But three of those searches ended with another path or site, and had values up to fourfold, or 1.5 eV, apart. RPBE has no dispersion term, so can put a state that dispersion binds, as it does a large adsorbed molecule, far too high. The methods' agreement is therefore also counted without it. A value “on a cluster” is a hybrid's on the slab, corrected to the named method on a cluster that is cut from it, and so isn't independent of that hybrid's."], "members": [{"member": "Al(CH₃)₃(g) + H* → Al(CH₃)₂* + CH₄(g)", "r²SCAN+rVV10": 1.63, "CCSD(T) on a cluster": 1.91, "HSE06-D3(BJ)": 1.66, "rev-vdW-DF2": 1.57, "RPBE": 1.93, "ωB97M-V on a cluster": 1.95}, {"member": "CH₄(g) + H* → CH₃* + H₂(g)", "r²SCAN+rVV10": 3.48, "CCSD(T) on a cluster": 3.72, "HSE06-D3(BJ)": 3.5, "rev-vdW-DF2": 3.42, "RPBE": 3.78, "ωB97M-V on a cluster": 3.66}, {"member": "NH₃(g) + H* → NH₂* + H₂(g)", "r²SCAN+rVV10": 2.28, "CCSD(T) on a cluster": 2.47, "HSE06-D3(BJ)": 2.28, "rev-vdW-DF2": 2.24, "RPBE": 2.62, "ωB97M-V on a cluster": 2.39}, {"member": "SiH₂Cl₂(g) + H* → SiH₂Cl* + HCl(g)", "note": "Its own record lists a doubt.", "r²SCAN+rVV10": 2.7, "CCSD(T) on a cluster": 2.9, "HSE06-D3(BJ)": 2.57, "rev-vdW-DF2": 2.51, "RPBE": 3.0, "ωB97M-V on a cluster": 2.84}, {"member": "SiH₄(g) + H* → SiH₃* + H₂(g)", "note": "Its own record lists a doubt. One of its bonds parts where no saddle was located, so its value may be too low.", "r²SCAN+rVV10": 2.35, "CCSD(T) on a cluster": 2.59, "HSE06-D3(BJ)": 2.4, "rev-vdW-DF2": 2.23, "RPBE": 2.36, "ωB97M-V on a cluster": 2.52}], "agreement": {"margin": 0.03, "all methods but CCSD(T) on a cluster and RPBE and ωB97M-V on a cluster": {"on_each_member's_sign": {"agree": 5, "disagree": 0}, "on_each_pair's_order": {"agree": 9, "disagree": 0, "too_close_to_tell": 1}}, "all methods": {"on_each_member's_sign": {"agree": 5, "disagree": 0}, "on_each_pair's_order": {"agree": 9, "disagree": 1}}, "HSE06-D3(BJ) against r²SCAN+rVV10": {"on_each_member's_sign": {"agree": 5, "disagree": 0}, "on_each_pair's_order": {"agree": 10, "disagree": 0}, "mean_difference": -0.006, "mean_absolute_difference_as_percent_of_the_mean_size": 1.8, "mean_absolute_difference_in_changes_between_members_as_percent_of_their_mean_size": 9.5}, "rev-vdW-DF2 against r²SCAN+rVV10": {"on_each_member's_sign": {"agree": 5, "disagree": 0}, "on_each_pair's_order": {"agree": 9, "disagree": 0, "too_close_to_tell": 1}, "mean_difference": -0.094, "mean_absolute_difference_as_percent_of_the_mean_size": 3.8, "mean_absolute_difference_in_changes_between_members_as_percent_of_their_mean_size": 8.7}, "CCSD(T) on a cluster against r²SCAN+rVV10": {"on_each_member's_sign": {"agree": 5, "disagree": 0}, "on_each_pair's_order": {"agree": 10, "disagree": 0}, "mean_difference": 0.23, "mean_absolute_difference_as_percent_of_the_mean_size": 9.2, "mean_absolute_difference_in_changes_between_members_as_percent_of_their_mean_size": 5.3}, "RPBE against r²SCAN+rVV10": {"on_each_member's_sign": {"agree": 5, "disagree": 0}, "on_each_pair's_order": {"agree": 9, "disagree": 1}, "mean_difference": 0.25, "mean_absolute_difference_as_percent_of_the_mean_size": 10.0, "mean_absolute_difference_in_changes_between_members_as_percent_of_their_mean_size": 16.0}, "ωB97M-V on a cluster against r²SCAN+rVV10": {"on_each_member's_sign": {"agree": 5, "disagree": 0}, "on_each_pair's_order": {"agree": 10, "disagree": 0}, "mean_difference": 0.184, "mean_absolute_difference_as_percent_of_the_mean_size": 7.4, "mean_absolute_difference_in_changes_between_members_as_percent_of_their_mean_size": 11.2}}}, {"quantity": "the saddle's energy from the gas, in eV", "methods_and_checks": ["Plane-wave PAW DFT on slabs in VASP 6.6.1, with no zero-point terms. A learned potential proposed the structures, r²SCAN+rVV10 converged them, and any other method is a single point on those. This sort of step hasn't been checked against measurements. Where 17 of our saddles' energies from the gas were set against experiments, mostly for small molecules on silicon and metals, r²SCAN+rVV10 was off by 0.38 eV on average (70% of their mean size), and too low in 16. On the same structures the error was 0.30 eV (55%) in rev-vdW-DF2, 0.28 eV (51%) in RPBE. These checks, and any counts of repeated searches, are from calculations in our DFT code, another code. On our DFT code's structures for 81 cases, VASP's barriers and energies differed from that code's by a mean 0.016 eV in r²SCAN+rVV10 (1.4% of their mean size), by 0.009 eV or less in HSE06-D3(BJ) and RPBE (under 1%), and by 0.031 eV in rev-vdW-DF2 (3%). In the 38 quickest of 64 cases that were repeated whole, r²SCAN+rVV10's values differed by a median 0.013 eV (1%). But three of those searches ended with another path or site, and had values up to fourfold, or 1.5 eV, apart. RPBE has no dispersion term, so can put a state that dispersion binds, as it does a large adsorbed molecule, far too high. The methods' agreement is therefore also counted without it. A value “on a cluster” is a hybrid's on the slab, corrected to the named method on a cluster that is cut from it, and so isn't independent of that hybrid's."], "members": [{"member": "Al(CH₃)₃(g) + H* → Al(CH₃)₂* + CH₄(g)", "r²SCAN+rVV10": 0.97, "CCSD(T) on a cluster": 1.19, "HSE06-D3(BJ)": 0.89, "rev-vdW-DF2": 0.94, "RPBE": 1.93, "ωB97M-V on a cluster": 1.23}, {"member": "CH₄(g) + H* → CH₃* + H₂(g)", "r²SCAN+rVV10": 3.36, "CCSD(T) on a cluster": 3.57, "HSE06-D3(BJ)": 3.34, "rev-vdW-DF2": 3.29, "RPBE": 3.78, "ωB97M-V on a cluster": 3.51}, {"member": "NH₃(g) + H* → NH₂* + H₂(g)", "r²SCAN+rVV10": 2.1, "CCSD(T) on a cluster": 2.29, "HSE06-D3(BJ)": 2.09, "rev-vdW-DF2": 2.06, "RPBE": 2.62, "ωB97M-V on a cluster": 2.22}, {"member": "SiH₂Cl₂(g) + H* → SiH₂Cl* + HCl(g)", "note": "Its own record lists a doubt.", "r²SCAN+rVV10": 2.39, "CCSD(T) on a cluster": 2.51, "HSE06-D3(BJ)": 2.16, "rev-vdW-DF2": 2.19, "RPBE": 3.0, "ωB97M-V on a cluster": 2.45}, {"member": "SiH₄(g) + H* → SiH₃* + H₂(g)", "note": "Only a part of the step has a saddle."}], "agreement": {"margin": 0.03, "all methods but CCSD(T) on a cluster and RPBE and ωB97M-V on a cluster": {"on_each_member's_sign": {"agree": 4, "disagree": 0}, "on_each_pair's_order": {"agree": 6, "disagree": 0}}, "all methods": {"on_each_member's_sign": {"agree": 4, "disagree": 0}, "on_each_pair's_order": {"agree": 6, "disagree": 0}}, "HSE06-D3(BJ) against r²SCAN+rVV10": {"on_each_member's_sign": {"agree": 4, "disagree": 0}, "on_each_pair's_order": {"agree": 6, "disagree": 0}, "mean_difference": -0.085, "mean_absolute_difference_as_percent_of_the_mean_size": 3.9, "mean_absolute_difference_in_changes_between_members_as_percent_of_their_mean_size": 9.7}, "rev-vdW-DF2 against r²SCAN+rVV10": {"on_each_member's_sign": {"agree": 4, "disagree": 0}, "on_each_pair's_order": {"agree": 6, "disagree": 0}, "mean_difference": -0.085, "mean_absolute_difference_as_percent_of_the_mean_size": 3.9, "mean_absolute_difference_in_changes_between_members_as_percent_of_their_mean_size": 7.2}, "CCSD(T) on a cluster against r²SCAN+rVV10": {"on_each_member's_sign": {"agree": 4, "disagree": 0}, "on_each_pair's_order": {"agree": 6, "disagree": 0}, "mean_difference": 0.185, "mean_absolute_difference_as_percent_of_the_mean_size": 8.4, "mean_absolute_difference_in_changes_between_members_as_percent_of_their_mean_size": 4.3}, "RPBE against r²SCAN+rVV10": {"on_each_member's_sign": {"agree": 4, "disagree": 0}, "on_each_pair's_order": {"agree": 6, "disagree": 0}, "mean_difference": 0.627, "mean_absolute_difference_as_percent_of_the_mean_size": 28.5, "mean_absolute_difference_in_changes_between_members_as_percent_of_their_mean_size": 22.9}, "ωB97M-V on a cluster against r²SCAN+rVV10": {"on_each_member's_sign": {"agree": 4, "disagree": 0}, "on_each_pair's_order": {"agree": 6, "disagree": 0}, "mean_difference": 0.148, "mean_absolute_difference_as_percent_of_the_mean_size": 6.7, "mean_absolute_difference_in_changes_between_members_as_percent_of_their_mean_size": 8.4}}}, {"quantity": "the adsorption energy, in eV", "methods_and_checks": ["Plane-wave PAW DFT on slabs in VASP 6.6.1, with no zero-point terms. A learned potential proposed the structures, r²SCAN+rVV10 converged them, and any other method is a single point on those. This sort of step hasn't been checked against measurements. Where 17 of our saddles' energies from the gas were set against experiments, mostly for small molecules on silicon and metals, r²SCAN+rVV10 was off by 0.38 eV on average (70% of their mean size), and too low in 16. On the same structures the error was 0.30 eV (55%) in rev-vdW-DF2, 0.28 eV (51%) in RPBE. These checks, and any counts of repeated searches, are from calculations in our DFT code, another code. On our DFT code's structures for 81 cases, VASP's barriers and energies differed from that code's by a mean 0.016 eV in r²SCAN+rVV10 (1.4% of their mean size), by 0.009 eV or less in HSE06-D3(BJ) and RPBE (under 1%), and by 0.031 eV in rev-vdW-DF2 (3%). In the 38 quickest of 64 cases that were repeated whole, r²SCAN+rVV10's values differed by a median 0.013 eV (1%). But three of those searches ended with another path or site, and had values up to fourfold, or 1.5 eV, apart. RPBE has no dispersion term, so can put a state that dispersion binds, as it does a large adsorbed molecule, far too high. The methods' agreement is therefore also counted without it. A value “on a cluster” is a hybrid's on the slab, corrected to the named method on a cluster that is cut from it, and so isn't independent of that hybrid's."], "members": [{"member": "Al(CH₃)₃(g) + H* → Al(CH₃)₂* + CH₄(g)", "r²SCAN+rVV10": -0.66, "CCSD(T) on a cluster": -0.72, "HSE06-D3(BJ)": -0.77, "rev-vdW-DF2": -0.63, "RPBE": 0.19, "ωB97M-V on a cluster": -0.73}, {"member": "CH₄(g) + H* → CH₃* + H₂(g)", "r²SCAN+rVV10": -0.13, "CCSD(T) on a cluster": -0.15, "HSE06-D3(BJ)": -0.16, "rev-vdW-DF2": -0.13, "RPBE": 0.07, "ωB97M-V on a cluster": -0.15}, {"member": "NH₃(g) + H* → NH₂* + H₂(g)", "r²SCAN+rVV10": -0.18, "CCSD(T) on a cluster": -0.17, "HSE06-D3(BJ)": -0.19, "rev-vdW-DF2": -0.18, "RPBE": 0.04, "ωB97M-V on a cluster": -0.18}, {"member": "SiH₂Cl₂(g) + H* → SiH₂Cl* + HCl(g)", "note": "Its own record lists a doubt.", "r²SCAN+rVV10": -0.31, "CCSD(T) on a cluster": -0.39, "HSE06-D3(BJ)": -0.42, "rev-vdW-DF2": -0.32, "RPBE": 0.16, "ωB97M-V on a cluster": -0.39}, {"member": "SiH₄(g) + H* → SiH₃* + H₂(g)", "note": "Its own record lists a doubt.", "r²SCAN+rVV10": -0.19, "CCSD(T) on a cluster": -0.25, "HSE06-D3(BJ)": -0.26, "rev-vdW-DF2": -0.2, "RPBE": 0.1, "ωB97M-V on a cluster": -0.25}], "agreement": {"margin": 0.03, "all methods but CCSD(T) on a cluster and RPBE and ωB97M-V on a cluster": {"on_each_member's_sign": {"agree": 5, "disagree": 0}, "on_each_pair's_order": {"agree": 8, "disagree": 0, "too_close_to_tell": 2}}, "all methods": {"on_each_member's_sign": {"agree": 0, "disagree": 5}, "on_each_pair's_order": {"agree": 0, "disagree": 7, "too_close_to_tell": 3}}, "HSE06-D3(BJ) against r²SCAN+rVV10": {"on_each_member's_sign": {"agree": 5, "disagree": 0}, "on_each_pair's_order": {"agree": 8, "disagree": 0, "too_close_to_tell": 2}, "mean_difference": -0.066, "mean_absolute_difference_as_percent_of_the_mean_size": 22.4, "mean_absolute_difference_in_changes_between_members_as_percent_of_their_mean_size": 23.5}, "rev-vdW-DF2 against r²SCAN+rVV10": {"on_each_member's_sign": {"agree": 5, "disagree": 0}, "on_each_pair's_order": {"agree": 9, "disagree": 0, "too_close_to_tell": 1}, "mean_difference": 0.002, "mean_absolute_difference_as_percent_of_the_mean_size": 3.4, "mean_absolute_difference_in_changes_between_members_as_percent_of_their_mean_size": 7.6}, "CCSD(T) on a cluster against r²SCAN+rVV10": {"on_each_member's_sign": {"agree": 5, "disagree": 0}, "on_each_pair's_order": {"agree": 8, "disagree": 0, "too_close_to_tell": 2}, "mean_difference": -0.042, "mean_absolute_difference_as_percent_of_the_mean_size": 15.6, "mean_absolute_difference_in_changes_between_members_as_percent_of_their_mean_size": 18.5}, "RPBE against r²SCAN+rVV10": {"on_each_member's_sign": {"agree": 0, "disagree": 5}, "on_each_pair's_order": {"agree": 0, "disagree": 6, "too_close_to_tell": 4}, "mean_difference": 0.406, "mean_absolute_difference_as_percent_of_the_mean_size": 138.1, "mean_absolute_difference_in_changes_between_members_as_percent_of_their_mean_size": 130.3}, "ωB97M-V on a cluster against r²SCAN+rVV10": {"on_each_member's_sign": {"agree": 5, "disagree": 0}, "on_each_pair's_order": {"agree": 8, "disagree": 0, "too_close_to_tell": 2}, "mean_difference": -0.046, "mean_absolute_difference_as_percent_of_the_mean_size": 15.6, "mean_absolute_difference_in_changes_between_members_as_percent_of_their_mean_size": 17.6}}}, {"quantity": "the reaction energy, in eV", "methods_and_checks": ["Plane-wave PAW DFT on slabs in VASP 6.6.1, with no zero-point terms. A learned potential proposed the structures, r²SCAN+rVV10 converged them, and any other method is a single point on those. This sort of step hasn't been checked against measurements. Where 17 of our saddles' energies from the gas were set against experiments, mostly for small molecules on silicon and metals, r²SCAN+rVV10 was off by 0.38 eV on average (70% of their mean size), and too low in 16. On the same structures the error was 0.30 eV (55%) in rev-vdW-DF2, 0.28 eV (51%) in RPBE. These checks, and any counts of repeated searches, are from calculations in our DFT code, another code. On our DFT code's structures for 81 cases, VASP's barriers and energies differed from that code's by a mean 0.016 eV in r²SCAN+rVV10 (1.4% of their mean size), by 0.009 eV or less in HSE06-D3(BJ) and RPBE (under 1%), and by 0.031 eV in rev-vdW-DF2 (3%). In the 38 quickest of 64 cases that were repeated whole, r²SCAN+rVV10's values differed by a median 0.013 eV (1%). But three of those searches ended with another path or site, and had values up to fourfold, or 1.5 eV, apart. RPBE has no dispersion term, so can put a state that dispersion binds, as it does a large adsorbed molecule, far too high. The methods' agreement is therefore also counted without it. A value “on a cluster” is a hybrid's on the slab, corrected to the named method on a cluster that is cut from it, and so isn't independent of that hybrid's."], "members": [{"member": "Al(CH₃)₃(g) + H* → Al(CH₃)₂* + CH₄(g)", "r²SCAN+rVV10": -0.18, "CCSD(T) on a cluster": -0.28, "HSE06-D3(BJ)": -0.38, "rev-vdW-DF2": -0.25, "RPBE": 0.25, "ωB97M-V on a cluster": -0.2}, {"member": "CH₄(g) + H* → CH₃* + H₂(g)", "r²SCAN+rVV10": 0.3, "CCSD(T) on a cluster": 0.28, "HSE06-D3(BJ)": 0.3, "rev-vdW-DF2": 0.27, "RPBE": 0.63, "ωB97M-V on a cluster": 0.28}, {"member": "NH₃(g) + H* → NH₂* + H₂(g)", "r²SCAN+rVV10": -0.41, "CCSD(T) on a cluster": -0.4, "HSE06-D3(BJ)": -0.34, "rev-vdW-DF2": -0.38, "RPBE": -0.03, "ωB97M-V on a cluster": -0.4}, {"member": "SiH₂Cl₂(g) + H* → SiH₂Cl* + HCl(g)", "note": "Its own record lists a doubt.", "r²SCAN+rVV10": 0.94, "CCSD(T) on a cluster": 0.8, "HSE06-D3(BJ)": 0.67, "rev-vdW-DF2": 0.82, "RPBE": 1.25, "ωB97M-V on a cluster": 0.84}, {"member": "SiH₄(g) + H* → SiH₃* + H₂(g)", "note": "Its own record lists a doubt.", "r²SCAN+rVV10": 0.18, "CCSD(T) on a cluster": 0.16, "HSE06-D3(BJ)": 0.04, "rev-vdW-DF2": 0.09, "RPBE": 0.5, "ωB97M-V on a cluster": 0.18}], "agreement": {"margin": 0.03, "all methods but CCSD(T) on a cluster and RPBE and ωB97M-V on a cluster": {"on_each_member's_sign": {"agree": 5, "disagree": 0}, "on_each_pair's_order": {"agree": 9, "disagree": 1}}, "all methods": {"on_each_member's_sign": {"agree": 3, "disagree": 1, "too_close_to_tell": 1}, "on_each_pair's_order": {"agree": 9, "disagree": 1}}, "HSE06-D3(BJ) against r²SCAN+rVV10": {"on_each_member's_sign": {"agree": 5, "disagree": 0}, "on_each_pair's_order": {"agree": 9, "disagree": 1}, "mean_difference": -0.108, "mean_absolute_difference_as_percent_of_the_mean_size": 33.8, "mean_absolute_difference_in_changes_between_members_as_percent_of_their_mean_size": 27.7}, "rev-vdW-DF2 against r²SCAN+rVV10": {"on_each_member's_sign": {"agree": 5, "disagree": 0}, "on_each_pair's_order": {"agree": 10, "disagree": 0}, "mean_difference": -0.056, "mean_absolute_difference_as_percent_of_the_mean_size": 16.9, "mean_absolute_difference_in_changes_between_members_as_percent_of_their_mean_size": 11.3}, "CCSD(T) on a cluster against r²SCAN+rVV10": {"on_each_member's_sign": {"agree": 5, "disagree": 0}, "on_each_pair's_order": {"agree": 10, "disagree": 0}, "mean_difference": -0.054, "mean_absolute_difference_as_percent_of_the_mean_size": 14.4, "mean_absolute_difference_in_changes_between_members_as_percent_of_their_mean_size": 11.9}, "RPBE against r²SCAN+rVV10": {"on_each_member's_sign": {"agree": 3, "disagree": 1, "too_close_to_tell": 1}, "on_each_pair's_order": {"agree": 10, "disagree": 0}, "mean_difference": 0.354, "mean_absolute_difference_as_percent_of_the_mean_size": 88.1, "mean_absolute_difference_in_changes_between_members_as_percent_of_their_mean_size": 9.4}, "ωB97M-V on a cluster against r²SCAN+rVV10": {"on_each_member's_sign": {"agree": 5, "disagree": 0}, "on_each_pair's_order": {"agree": 10, "disagree": 0}, "mean_difference": -0.026, "mean_absolute_difference_as_percent_of_the_mean_size": 7.5, "mean_absolute_difference_in_changes_between_members_as_percent_of_their_mean_size": 7.5}}}]}